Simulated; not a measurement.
{"formula": "Rb2PtF6", "space_group": "P-3m1", "property": "shifts of the vibrations at Γ with pressure", "method": {"name": "harmonic modes at Γ, from force constants by perturbation theory in r²SCAN, in cells with 2% less and more volume, with the shape and atoms relaxed", "program": "The DFT code, with our own scripts for the modes and their slopes", "known_error": "In our tests on 14 insulators without moments, half of 62 measured slopes, all under 10 cm⁻¹ per GPa, were met within 0.4, and nine in ten within 1.1."}, "notes": ["A Grüneisen parameter is −d ln ν/d ln V, and a slope is that times the frequency over the bulk modulus, both at zero pressure and 0 K.", "In our tests, two codes' Grüneisen parameters differed by up to 0.15 for lines above 170 cm⁻¹, and mostly by up to 0.4 for those from 90 to 150, and none under 90 was compared. For a line near 90 cm⁻¹ that pressure softens fast, they were −5.9 and −4.4.", "Polar modes are taken at their transverse frequencies.", "The values leave out spin–orbit coupling.", "The remaining notes are on the crystal's structure and ground state.", "In our tests on compounds of Rh, Ir, Pd, Pt or Au with oxygen or a halogen, the gap in r²SCAN was typically 30 to 50% narrower than HSE06's, which may itself be too wide.", "With spin–orbit coupling a gap in r²SCAN is usually too narrow, so it needn't be nearer the real one than the gap without."], "values": {"highest_mode_slope_cm-1_per_GPa": 5.7, "highest_mode_gruneisen_parameter": 0.28, "least_gruneisen_parameter_of_modes_from_50_cm-1": 0.15, "modes": [{"frequency_cm-1": 76, "symmetry": "A1g", "allowed_in": "Raman", "gruneisen_parameter": 3.2, "slope_cm-1_per_GPa": 8.2, "kinetic_energy_and_motion": "Rb 100%"}, {"frequency_cm-1": 78, "symmetry": "A2u", "allowed_in": "infrared", "gruneisen_parameter": 4.5, "slope_cm-1_per_GPa": 12.1, "kinetic_energy_and_motion": "Rb 64%, Pt 25%"}, {"frequency_cm-1": 85, "symmetry": "Eg", "allowed_in": "Raman", "gruneisen_parameter": 1.9, "slope_cm-1_per_GPa": 5.6, "kinetic_energy_and_motion": "Rb 59%, F 41%"}, {"frequency_cm-1": 91, "symmetry": "A2g", "allowed_in": "neither Raman nor infrared", "gruneisen_parameter": 2.8, "slope_cm-1_per_GPa": 8.9, "kinetic_energy_and_motion": "F 100%; turns PtF₆ groups"}, {"frequency_cm-1": 93, "symmetry": "Eu", "allowed_in": "infrared", "gruneisen_parameter": 2.7, "slope_cm-1_per_GPa": 8.8, "kinetic_energy_and_motion": "Rb 64%, Pt 24%"}, {"frequency_cm-1": 95, "symmetry": "Eg", "allowed_in": "Raman", "gruneisen_parameter": 2.7, "slope_cm-1_per_GPa": 8.7, "kinetic_energy_and_motion": "F 60%, Rb 40%; turns PtF₆ groups"}, {"frequency_cm-1": 206, "symmetry": "Eg", "allowed_in": "Raman", "gruneisen_parameter": 0.68, "slope_cm-1_per_GPa": 4.8, "kinetic_energy_and_motion": "F 99%; bends PtF₆ groups"}, {"frequency_cm-1": 215, "symmetry": "A1g", "allowed_in": "Raman", "gruneisen_parameter": 0.81, "slope_cm-1_per_GPa": 6.0, "kinetic_energy_and_motion": "F 100%; bends PtF₆ groups"}, {"frequency_cm-1": 241, "symmetry": "Eu", "allowed_in": "infrared", "gruneisen_parameter": 0.64, "slope_cm-1_per_GPa": 5.3, "kinetic_energy_and_motion": "F 99%; bends PtF₆ groups"}, {"frequency_cm-1": 248, "symmetry": "A2u", "allowed_in": "infrared", "gruneisen_parameter": 0.15, "slope_cm-1_per_GPa": 1.3, "kinetic_energy_and_motion": "F 82%, Pt 17%; bends PtF₆ groups"}, {"frequency_cm-1": 257, "symmetry": "A1u", "allowed_in": "neither Raman nor infrared", "gruneisen_parameter": 0.56, "slope_cm-1_per_GPa": 5.0, "kinetic_energy_and_motion": "F 100%; bends PtF₆ groups"}, {"frequency_cm-1": 275, "symmetry": "Eu", "allowed_in": "infrared", "gruneisen_parameter": 0.34, "slope_cm-1_per_GPa": 3.2, "kinetic_energy_and_motion": "F 85%; bends PtF₆ groups"}, {"frequency_cm-1": 559, "symmetry": "Eu", "allowed_in": "infrared", "gruneisen_parameter": 0.28, "slope_cm-1_per_GPa": 5.3, "kinetic_energy_and_motion": "F 80%, Pt 20%; stretches Pt–F antisymmetrically"}, {"frequency_cm-1": 562, "symmetry": "A2u", "allowed_in": "infrared", "gruneisen_parameter": 0.3, "slope_cm-1_per_GPa": 5.8, "kinetic_energy_and_motion": "F 83%, Pt 17%; stretches Pt–F antisymmetrically"}, {"frequency_cm-1": 564, "symmetry": "Eg", "allowed_in": "Raman", "gruneisen_parameter": 0.28, "slope_cm-1_per_GPa": 5.4, "kinetic_energy_and_motion": "F 100%; stretches Pt–F antisymmetrically"}, {"frequency_cm-1": 586, "symmetry": "A1g", "allowed_in": "Raman", "gruneisen_parameter": 0.28, "slope_cm-1_per_GPa": 5.7, "kinetic_energy_and_motion": "F 100%; stretches Pt–F symmetrically"}], "bulk_modulus_GPa": 29, "percent_change_of_axes_for_1_percent_of_volume": {"a": 0.27, "c": 0.46}}, "structure": {"cell": {"a": 5.95, "c": 4.769}, "sites": [["Rb", "2d", "1/3", "2/3", 0.2891], ["Pt", "1a", 0, 0, 0], ["F", "6i", 0.1589, 0.8411, 0.7785]], "relaxed_in": "r²SCAN", "starting_structure": "a calculated one from the Materials Project"}, "ground_state": {"method": "r²SCAN", "program": "dft", "energy_above_hull_meV_per_atom": 0, "magnetic_order": "none"}, "notes_on_the_results": {"notes": ["A separate calculation of its harmonic spectrum, by frozen waves, found no imaginary mode at its own wavevectors."]}, "run_times": {"this_property": ["r²SCAN relaxation in a fixed cell, 5 runs (9 atoms, 384 k-points): from 5 s (1 step) to 11 s (4 steps) on 16 vCPUs (AMD EPYC), summing to 39 s.", "r²SCAN DFPT Γ-point phonons with their ground state, 3 runs (9 atoms, 80 k-points): 13 to 17 s each on 16 vCPUs (Intel Xeon), summing to 44 s.", "Together these used 22 vCPU-minutes."]}}